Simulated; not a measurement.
{"material": "amorphous SiO₂/largely crystalline HfO₂ with an oxide layer of 75% V and 25% Ti", "family": "dipole layers between amorphous silica and largely crystalline hafnia", "design": {"dopant": "V", "codopant": "Ti", "share": 25}, "added_cations_1e14_per_cm2": {"Ti": 1.81, "V": 5.44}, "method": "Learned potentials made this structure. NEP89 quenched the two films, and PET-MAD relaxed them, and then, with every mass set to 25 u, melted the middle of the stack at 5000 K, held it at 3200 K for 4.5 ps, cooled it to 1400 K in 9 ps and then to 100 K, and relaxed it. r²SCAN at 500 eV (PAW, Γ point, dipole correction) then relaxed it for up to 12 steps, towards 0.12 eV/Å. Atoms tagged 0 stayed where the potentials put them, and those tagged 2 moved as one body. The undoped stacks' and crystalline oxides' values were calculated beforehand in the DFT code, with the same PAW files. A threshold shift is the vacuum step of a blank, which is the same stack with a layer of HfO₂, less this stack's.", "check_against_measurements": "This method missed its check: for six elements, differences between mean shifts were 0.32 V off, where 0.25 was allowed and predicting no change gives 0.44. That supports a large change's direction, and not its size. The other quantities are unchecked. Measured with Ti alone, in other stacks: about +0.25 V for 1 nm of its oxide (Maeng et al., Applied Physics Letters 96, 082905, 2010). No measured shift was compared for V.", "limits": "There is no silicon channel, gate metal or fixed charge, and the layer was put at the interface by hand. The potentials have no explicit long-range electrostatics. PET-MAD's energies favour large dipoles more than r²SCAN's do, so it probably exaggerates differences between layers. The slab's free faces can set its gap. The melt's height is fixed by an assumed volume for each oxide, which the added thickness mostly repeats.", "note": "This is one small glass. Its step scatters from glass to glass by 0.6 to 1.2 V, depending on the layer, so only the mean of many is a prediction. A state's shares are as the DFT code divides it among the atoms, and another division would give other shares.", "zero_of_the_shifts": "The blank only adds HfO₂ to HfO₂, which should shift nothing, yet its vacuum step lies 0.26 ± 0.05 V from that of the stack with no layer, for an unknown cause. So the zero of these shifts is unsure by about that much, and those from the blank were mostly more negative than the measured ones. This layer's mean shift is negative from the blank and positive from the stack with no layer, so the calculation doesn't show which way it moves a threshold.", "threshold_shift_of_all_cells_V": {"mean": -0.222, "standard_error": 0.061, "cells": 125, "mean_from_the_stack_with_no_layer": 0.061}, "r2SCAN": {"vacuum_step_hafnia_less_silica_eV": -1.031, "slab_gap_eV": 1.786, "highest_filled_state_shares": {"Si": 0.0, "O": 0.95, "Hf": 0.05, "Ti": 0.0, "V": 0.0}, "lowest_empty_state_shares": {"Si": 0.0, "O": 0.2, "Hf": 0.01, "Ti": 0.03, "V": 0.75}, "threshold_shift_V": -0.129, "largest_force_left_eV_per_angstrom": 0.054, "dopants": {"Ti": {"effective_coordination_number": 3.82, "oxygen_bond_angstrom": 1.854, "share_of_its_oxygens_on_Si": 0.11, "share_of_its_oxygens_on_Hf": 0.78}, "V": {"effective_coordination_number": 4.06, "oxygen_bond_angstrom": 1.741, "share_of_its_oxygens_on_Si": 0.22, "share_of_its_oxygens_on_Hf": 0.61}}, "Si_O_Si_bridges": 45, "oxygens_on_one_Si": 6, "O_O_bonds": 0}, "structure_from_the_learned_potentials": {"cell_angstrom": [10.5, 10.5, 30.0], "elements": "Si Si O O Si O Si O Si Si O O O O O O Si O O Si O O Si O O O O O Si O O O O Si O O Si Si O O Si O Si Si O O Si Si O O O O O O Si O O O O O O O Si O O Si O Si Si O O Si O O O O O O Hf O Hf O O O Hf O O O O O O O Hf O O Hf O O O Hf O Hf Hf Hf Hf O Hf O Hf Hf O Hf O O O O O Hf O O Hf Hf O O Hf Hf O O O O O O O O O Hf Hf O O O Hf O Hf Hf O Ti V O O O O O O O V Ti O O O O O V V O O O O V O O V", "tags": "010100001110000111011110010011111110011000011100010101100011100111101110222111122111211111221222111121221221211221212112212121111211122211211112111111111111111111111111111", "positions_angstrom": [[4.026, 0.804, 6.151], [7.981, 4.443, 11.171], [7.85, 9.579, 5.305], [8.539, 7.478, 9.3], [6.425, 9.243, 6.063], [7.815, 1.216, 8.519], [9.622, 6.257, 5.98], [5.628, 2.714, 8.799], [4.851, 7.783, 10.883], [1.892, 1.936, 12.287], [1.359, 2.938, 11.126], [0.784, 2.546, 5.46], [5.471, 4.987, 5.512], [0.204, 5.222, 5.28], [9.85, 6.064, 7.599], [5.92, 7.568, 9.668], [6.819, 1.955, 9.64], [1.6, 10.409, 9.789], [6.724, 6.075, 7.572], [7.125, 6.643, 9.048], [10.165, 4.109, 9.346], [3.662, 4.296, 10.142], [10.334, 3.099, 10.593], [9.876, 7.841, 5.634], [8.093, 5.905, 5.471], [4.243, 9.276, 11.164], [2.8, 4.302, 5.4], [1.184, 4.244, 7.473], [7.062, 6.806, 12.692], [6.374, 1.051, 10.957], [1.526, 5.965, 9.467], [2.796, 2.197, 8.872], [7.986, 0.131, 13.19], [4.023, 3.31, 8.882], [7.44, 5.386, 9.979], [3.598, 0.368, 7.685], [8.024, 10.09, 8.429], [2.704, 5.555, 10.56], [5.593, 7.264, 12.232], [4.524, 2.376, 5.995], [1.084, 0.961, 5.764], [5.212, 10.276, 5.679], [9.383, 9.387, 5.875], [8.73, 8.469, 10.593], [7.611, 3.041, 10.504], [3.342, 1.26, 11.949], [1.238, 4.073, 5.861], [2.177, 0.593, 8.474], [4.113, 4.438, 7.652], [5.418, 0.07, 13.075], [6.049, 7.687, 5.664], [3.58, 6.893, 10.554], [2.629, 0.649, 5.283], [7.928, 9.732, 9.997], [6.69, 0.912, 12.568], [6.734, 9.429, 7.665], [9.28, 9.691, 7.48], [1.032, 0.646, 7.351], [6.703, 2.385, 13.377], [9.966, 1.489, 10.304], [1.413, 1.042, 15.391], [10.432, 10.447, 5.182], [4.257, 4.004, 6.095], [8.729, 9.626, 16.972], [8.173, 7.717, 11.908], [0.325, 0.166, 10.815], [10.158, 9.184, 10.906], [0.467, 5.274, 8.493], [3.987, 10.316, 12.395], [7.147, 7.045, 14.296], [0.883, 0.632, 12.264], [6.55, 6.152, 5.978], [5.57, 9.791, 24.006], [8.035, 8.371, 22.663], [3.02, 9.914, 24.119], [6.323, 5.88, 17.033], [0.952, 3.197, 20.429], [0.304, 1.236, 22.15], [2.259, 3.138, 18.741], [0.043, 9.942, 24.162], [9.871, 1.368, 23.809], [3.553, 5.03, 14.446], [0.343, 8.17, 22.17], [3.552, 6.52, 16.641], [9.638, 4.705, 23.676], [8.852, 5.062, 18.524], [0.843, 9.512, 17.398], [6.45, 10.096, 20.445], [5.881, 3.504, 19.905], [0.1, 5.062, 21.941], [3.131, 6.572, 24.047], [8.06, 4.52, 22.492], [5.208, 1.643, 19.978], [0.635, 3.031, 23.956], [8.504, 6.397, 24.137], [6.791, 9.976, 22.436], [7.803, 6.012, 20.655], [7.737, 7.922, 18.817], [5.43, 5.115, 22.032], [10.113, 5.133, 16.825], [5.599, 1.315, 22.2], [4.855, 8.61, 19.828], [4.274, 8.254, 23.558], [1.964, 3.027, 22.43], [2.361, 6.504, 18.211], [2.787, 8.281, 22.143], [1.676, 9.977, 22.513], [8.354, 1.781, 15.314], [4.326, 1.068, 23.81], [10.412, 1.302, 20.119], [2.696, 3.325, 16.412], [9.697, 8.046, 23.714], [0.444, 6.457, 24.018], [5.475, 8.199, 21.856], [2.865, 4.819, 22.202], [8.853, 2.624, 20.492], [5.852, 1.758, 24.818], [4.393, 4.849, 20.288], [3.009, 8.331, 18.887], [8.722, 2.977, 24.518], [7.0, 6.346, 22.62], [9.245, 4.471, 20.463], [8.11, 0.887, 23.088], [0.557, 7.005, 17.16], [4.394, 4.955, 23.712], [4.424, 4.864, 16.262], [2.627, 6.082, 20.191], [9.074, 10.462, 19.73], [5.549, 9.326, 18.076], [3.551, 3.032, 23.881], [3.928, 10.371, 20.16], [5.425, 6.546, 19.515], [1.106, 4.77, 18.174], [5.623, 6.784, 23.994], [2.804, 1.163, 22.289], [1.758, 6.481, 22.449], [5.187, 0.527, 16.866], [1.318, 10.238, 20.434], [6.083, 4.31, 24.498], [3.468, 2.949, 20.425], [2.425, 10.303, 18.734], [8.384, 4.391, 15.617], [7.57, 9.958, 18.654], [6.912, 2.824, 23.578], [0.043, 3.019, 16.453], [7.226, 6.296, 18.902], [10.187, 8.645, 16.604], [3.036, 9.742, 13.616], [5.943, 2.506, 16.118], [3.349, 9.887, 16.642], [1.15, 1.458, 18.489], [1.883, 7.092, 14.102], [6.638, 10.275, 15.647], [10.074, 9.154, 15.016], [2.047, 5.553, 13.816], [8.296, 10.458, 15.065], [3.778, 4.598, 18.283], [2.058, 5.361, 12.027], [1.806, 2.8, 13.643], [6.463, 1.187, 18.357], [6.13, 4.652, 14.907], [1.36, 2.926, 15.434], [7.064, 3.008, 14.997], [0.839, 4.802, 15.013], [3.806, 1.506, 18.256], [8.764, 6.736, 16.302], [9.474, 3.984, 11.695], [7.393, 5.907, 15.642], [7.36, 5.218, 12.463], [4.054, 1.208, 15.122], [2.84, 0.114, 15.154]]}, "structure_after_r2SCAN": {"cell_angstrom": [10.5, 10.5, 30.0], "elements": "Si Si O O Si O Si O Si Si O O O O O O Si O O Si O O Si O O O O O Si O O O O Si O O Si Si O O Si O Si Si O O Si Si O O O O O O Si O O O O O O O Si O O Si O Si Si O O Si O O O O O O Hf O Hf O O O Hf O O O O O O O Hf O O Hf O O O Hf O Hf Hf Hf Hf O Hf O Hf Hf O Hf O O O O O Hf O O Hf Hf O O Hf Hf O O O O O O O O O Hf Hf O O O Hf O Hf Hf O Ti V O O O O O O O V Ti O O O O O V V O O O O V O O V", "tags": "010100001110000111011110010011111110011000011100010101100011100111101110222111122111211111221222111121221221211221212112212121111211122211211112111111111111111111111111111", "positions_angstrom": [[4.026, 0.804, 6.151], [8.068, 4.4, 11.134], [7.85, 9.579, 5.305], [8.594, 7.495, 9.263], [6.425, 9.243, 6.063], [7.815, 1.216, 8.519], [9.622, 6.257, 5.98], [5.628, 2.714, 8.799], [4.92, 7.723, 10.848], [2.019, 1.849, 12.195], [1.437, 2.878, 11.086], [0.784, 2.546, 5.46], [5.471, 4.987, 5.512], [0.204, 5.222, 5.28], [9.85, 6.064, 7.599], [6.007, 7.477, 9.673], [6.822, 1.955, 9.618], [1.639, 10.357, 9.768], [6.724, 6.075, 7.572], [7.219, 6.602, 9.027], [10.213, 4.088, 9.364], [3.677, 4.285, 10.13], [10.405, 3.044, 10.585], [9.876, 7.841, 5.634], [8.093, 5.905, 5.471], [4.38, 9.246, 11.028], [2.8, 4.302, 5.4], [1.184, 4.244, 7.473], [7.106, 6.774, 12.663], [6.389, 1.01, 10.893], [1.537, 5.97, 9.454], [2.792, 2.198, 8.856], [8.16, 0.037, 12.99], [4.027, 3.301, 8.872], [7.643, 5.337, 9.895], [3.598, 0.368, 7.685], [8.024, 10.09, 8.429], [2.728, 5.552, 10.525], [5.622, 7.219, 12.228], [4.524, 2.376, 5.995], [1.084, 0.961, 5.764], [5.212, 10.276, 5.679], [9.383, 9.387, 5.875], [8.766, 8.457, 10.576], [7.614, 3.015, 10.504], [3.468, 1.19, 11.83], [1.238, 4.073, 5.861], [2.177, 0.593, 8.474], [4.113, 4.438, 7.652], [5.565, -0.031, 12.987], [6.049, 7.687, 5.664], [3.622, 6.875, 10.52], [2.629, 0.649, 5.283], [7.962, 9.724, 9.996], [6.826, 0.824, 12.466], [6.734, 9.429, 7.665], [9.28, 9.691, 7.48], [1.032, 0.646, 7.351], [6.894, 2.282, 13.278], [10.02, 1.44, 10.296], [1.628, 0.88, 15.308], [10.432, 10.447, 5.182], [4.257, 4.004, 6.095], [9.021, 9.419, 16.707], [8.202, 7.701, 11.883], [0.374, 0.112, 10.802], [10.203, 9.139, 10.894], [0.467, 5.274, 8.493], [4.142, 10.26, 12.27], [7.235, 6.971, 14.271], [0.986, 0.571, 12.229], [6.55, 6.152, 5.978], [6.0, 9.534, 23.793], [8.466, 8.114, 22.45], [3.45, 9.657, 23.906], [6.638, 5.665, 16.925], [1.238, 2.973, 20.201], [0.73, 0.996, 21.936], [2.556, 2.914, 18.557], [0.473, 9.685, 23.949], [10.302, 1.11, 23.596], [3.796, 4.772, 14.284], [0.77, 7.908, 21.961], [3.861, 6.266, 16.481], [10.069, 4.448, 23.464], [9.131, 4.818, 18.341], [1.146, 9.298, 17.182], [6.836, 9.87, 20.222], [6.178, 3.261, 19.698], [0.527, 4.804, 21.74], [3.561, 6.315, 23.834], [8.49, 4.262, 22.28], [5.562, 1.396, 19.787], [1.065, 2.774, 23.743], [8.934, 6.14, 23.924], [7.221, 9.719, 22.223], [8.257, 5.803, 20.474], [7.937, 7.72, 18.653], [5.852, 4.85, 21.817], [10.389, 4.963, 16.678], [6.029, 1.058, 21.988], [5.271, 8.378, 19.606], [4.705, 7.997, 23.345], [2.395, 2.77, 22.217], [2.666, 6.286, 18.044], [3.218, 8.024, 21.93], [2.106, 9.72, 22.3], [8.611, 1.621, 15.14], [4.757, 0.81, 23.597], [10.767, 1.024, 19.919], [2.943, 3.11, 16.292], [10.127, 7.789, 23.501], [0.874, 6.2, 23.805], [5.901, 7.964, 21.64], [3.295, 4.562, 21.99], [9.202, 2.363, 20.29], [6.282, 1.501, 24.605], [4.705, 4.6, 20.129], [3.399, 8.085, 18.686], [9.152, 2.72, 24.305], [7.431, 6.089, 22.407], [9.689, 4.186, 20.241], [8.54, 0.63, 22.875], [0.857, 6.805, 17.016], [4.824, 4.698, 23.499], [4.703, 4.604, 16.086], [2.932, 5.863, 20.033], [9.454, 10.193, 19.464], [5.868, 9.148, 17.833], [3.981, 2.774, 23.668], [4.299, 10.108, 19.97], [5.752, 6.282, 19.379], [1.377, 4.571, 18.046], [6.053, 6.526, 23.781], [3.235, 0.906, 22.076], [2.188, 6.224, 22.236], [5.465, 0.352, 16.68], [1.677, 9.969, 20.233], [6.513, 4.053, 24.285], [3.762, 2.694, 20.252], [2.79, 10.041, 18.557], [8.632, 4.225, 15.436], [7.91, 9.759, 18.41], [7.342, 2.567, 23.366], [0.26, 2.846, 16.357], [7.548, 6.052, 18.78], [10.499, 8.436, 16.364], [3.187, 9.633, 13.458], [6.186, 2.397, 16.021], [3.644, 9.672, 16.451], [1.503, 1.2, 18.302], [2.246, 6.954, 14.172], [6.906, 10.142, 15.416], [10.416, 8.942, 14.783], [2.297, 5.43, 13.772], [8.551, 10.312, 14.85], [4.073, 4.366, 18.134], [2.092, 5.341, 11.993], [2.001, 2.678, 13.565], [6.8, 0.975, 18.144], [6.382, 4.513, 14.753], [1.577, 2.73, 15.342], [7.327, 2.871, 14.888], [1.104, 4.65, 14.936], [4.145, 1.273, 18.085], [9.072, 6.561, 16.079], [9.527, 3.886, 11.7], [7.633, 5.754, 15.514], [7.422, 5.204, 12.383], [4.259, 1.056, 14.975], [3.054, -0.054, 15.024]]}, "run_times": ["melt and quench of 2 cells with the learned potential PET-MAD, 64 runs (171 atoms): 2,806 to 5,474 s each on 4 vCPUs (AMD EPYC, Intel Xeon).", "r²SCAN relaxation, 127 runs (171 atoms): 115 to 875 s each on 16 vCPUs (AMD EPYC, Intel Xeon).", "HSE06 single point, 4 runs (171 atoms): 516 to 1,240 s each on 16 vCPUs (AMD EPYC, Intel Xeon)."]}